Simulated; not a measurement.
{"formula": "FeNiAs4", "space_group": "P2/m", "property": "altermagnetism and spin splitting", "method": {"name": "r²SCAN", "program": "dft", "known_error": "Its classing of a given order agreed with a second analysis for all 137 antiferromagnets in our tests, so it is as sure as the calculated order and structure."}, "notes": ["The remaining notes are on the crystal's structure and ground state.", "r²SCAN can give a metal moments that are too large, or that the real one lacks, and can choose the wrong order."], "values": {"is_altermagnet": false, "largest_spin_moment_within_a_sphere_μB": 0.98}, "structure": {"cell": {"a": 5.076, "b": 3.156, "c": 5.892, "beta": 90.17}, "sites": [["Fe", "1a", 0, 0, 0], ["Ni", "1h", 0.5, 0.5, 0.5], ["As", "2m", 0.1842, 0, 0.3631], ["As", "2n", 0.3111, 0.5, 0.8692]], "relaxed_in": "r²SCAN", "starting_structure": "a calculated one from the Materials Project"}, "ground_state": {"method": "r²SCAN", "program": "dft", "energy_above_hull_meV_per_atom": 0, "magnetic_order": "antiferromagnetic"}, "notes_on_the_results": {"notes": ["In the calculated order, spins are parallel out to 5.08 Å, and opposed in all of the Fe–Fe pairs at 5.89 Å and in none at 5.98 Å. The real crystal's pattern can be another.", "It isn't an altermagnet, since a translation takes one spin's atoms to the other's, which makes the two spins' bands the same at every k-point. None of the orders that were searched is one."]}}